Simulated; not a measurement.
{"formula": "Pd2B", "space_group": "Pnnm", "property": "barrier to an atom's migration", "of": {"atom": "Pd", "mechanism": "interstitial", "path": "the easiest"}, "method": {"name": "r²SCAN in a supercell, on paths from nudged elastic bands in the learned potential PET-OMat", "program": "The DFT code, with UPET 0.3.1 and ASE 3.30 for the paths"}, "notes": ["The barrier is the least energy, above the lowest form of one isolated interstitial, at which the hops that were found join into an endless path. The energy to make the interstitial, its binding to other defects, and zero-point motion are left out.", "The potential's own figures, the hops' lengths and the size corrections come from structures that the learned potential PET-OMat relaxed and DFT didn't. The potential was trained on PBE.", "Each energy has its own size correction, for the strain between the defect and its periodic copies, which the potential finds in a cell of 288 atoms.", "Within one search, any second potential only recalculates the energies, with no atom moved, and its figures aren't given here.", "The search follows a limited number of forms and hops, and can miss a lower path.", "Fixed settings of the search for hops, unless a run says otherwise: BFGS relaxes the defect's forms to 0.015 eV/Å or for 150 steps, whichever comes first. Each hop is first relaxed halfway along, in up to 5 of the roomiest ways past the atoms in between. Only hops that may bear on a barrier, and a few more, get a band, by one of those ways. Another way gets one only if its middle lies below that band's top, so a lower way can be missed. A band starts with 5 to 9 images between its ends, and has springs of 1 eV/Å² and the improved tangent. FIRE moves it to 0.3 eV/Å or for 25 steps, and then, with its top image climbing and looser limits for the others, to 0.04 eV/Å or for 80 steps. A band that passes a resting place is split there. A top image that hasn't settled is then moved on its own, by BFGS. A hop is given up if its ends relax to other places, if over 0.12 eV/Å is left on its top image, or if an atom jumps over 2.2 Å between images. In a larger cell BFGS relaxes each form and saddle to 0.01 eV/Å or for 110 steps, with a saddle kept from moving along its band. Any band still running 120 minutes into the search is stopped, and so is any relaxation at 180 minutes.", "Fixed settings of DFT's correction of a hop: it takes up to 10 quasi-Newton steps, which start from the potential's force constants and move no atom over 0.2 Å. They end once the next is predicted to change the energy by under 0.02 eV, or 0.06 after the last that is allowed, and that change is added. A saddle whose first forces reach 0.15 eV/Å (rms) is also tested by a step off it, if any step is left."], "values": {"barrier_eV": 0.19, "path_crosses_the_crystal": "in all three directions", "hops_calculated_in_DFT": [{"between": "form B and form A", "atoms_move_by_Å": [0.93, 0.91], "saddle_above_the_lowest_form_eV": 0.19}], "energy_above_the_lowest_form_eV": {"form B": 0.0, "form A": 0.01}, "neighbours_of_the_atom_that_moves_farthest": {"at_the_limiting_saddle": "2 B at 2.14 to 2.37 Å and 6 Pd at 2.52 to 2.85 Å", "nearest_other_atom_there": "B at 2.58 Å", "nearest_B_there_had_they_not_moved": "2.42 Å"}, "size_correction_in_the_barrier_eV": 0.1, "by_the_learned_potential_alone": {"barrier_eV": 0.14, "energies_along_the_limiting_hop_without_size_correction_eV": [0.06, 0.07, 0.09, 0.1, 0.07, 0.02, 0.0], "limiting_hop_bows_by_Å": 0.0}}, "structure": {"cell": {"a": 4.701, "b": 5.147, "c": 3.145}, "sites": [["Pd", "4g", 0.2547, 0.3437, 0], ["B", "2a", 0, 0, 0]], "relaxed_in": "r²SCAN", "starting_structure": "a measured one from the Crystallography Open Database"}, "ground_state": {"method": "r²SCAN", "program": "dft", "energy_above_hull_meV_per_atom": 0, "magnetic_order": "none"}, "notes_on_the_results": {"notes": ["The supercell has 48 atoms and repeats every 9.4 Å, with the crystal's lattice held. The interstitial is neutral, since the crystal is a metal. PET-MAD was tried first, but didn't reach the saddle of a hop that might decide the barrier.", "As the potential relaxes it, without DFT, the interstitial can rest in several forms. Form A is spread out, with 3 Pd atoms off their sites in place of 2, whose sites span 2.89 Å. Form B, which is as low, is a pair of Pd atoms 2.53 Å apart, in place of one on a site of Pd.", "The path also needs 1 other kind of hop, with a lower saddle, which this calculation left to the potential.", "On the potential's interstitial and saddle, r²SCAN found forces of 0.07 eV/Å (rms). Relaxing them in r²SCAN moved atoms by up to 0.12 Å. That took 1 step for the interstitial and 1 step for the saddle.", "Of 8 candidate hops, the potential has a finished band for 5. With no correction for the cell's size, it has the limiting hop's top at 0.10 eV. The lowest hops that this calculation left to the potential are one from form B to form A, in which 4 atoms move together, by 0.96, 0.93, 0.91 and 0.85 Å, with its top at 0.07 eV; one from form B to form B, in which 3 atoms move together, by 1.07, 0.96 and 0.96 Å, at 0.07 eV; one from form A to form A, in which 5 atoms move together, by 1.47, 0.93, 0.93, 0.91 and 0.91 Å, at 0.07 eV."]}, "run_times": {"this_property": ["The learned potential PET-MAD, relaxations and nudged elastic bands for an interstitial's hops, then single points of the smaller cell in PET-OMat (49 atoms, at least 2 paths, minima and saddles relaxed again with 289 atoms): 7.1 min on 16 vCPUs (AMD EPYC).", "The learned potential PET-OMat, relaxations and nudged elastic bands for an interstitial's hops, then single points of the smaller cell in PET-MAD (49 atoms, at least 5 paths, minima and saddles relaxed again with 289 atoms): 3.8 min on 16 vCPUs (AMD EPYC).", "The learned potential PET-OMat, finite-difference Hessian to precondition DFT's steps, 3 runs (49 atoms): 38 to 41 s each on 4 vCPUs (AMD EPYC), summing to 2.0 min.", "r²SCAN single point, 6 runs (49 atoms, 96 k-points): 78 s to 2.1 min each on 16 vCPUs (AMD EPYC), summing to 9.8 min.", "Together these used 5.6 vCPU-hours."]}}